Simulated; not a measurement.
{"formula": "In5Bi2", "space_group": "C2/m", "property": "plasma frequency and Fermi velocity", "method": {"name": "r²SCAN+rVV10", "program": "The DFT code and BoltzTraP2 26.3.1", "known_error": "In our tests on 28 metals, its plasma frequencies missed the measured ones by 13% in the median and were mostly too high, most of all in the magnets Fe and FeSn, at 1.7 and 2.6 times the measured."}, "notes": ["BoltzTraP2 interpolated the bands from 13391 irreducible k-points. The sums over the Fermi surface are at 300 K, without spin–orbit coupling. The plasma frequency is Drude's, unscreened. All electrons are taken to have one mean free path λ, which isn't calculated. Correlations that make electrons heavier are left out."], "caution": "The crystal's structure or ground state is in some doubt; see the notes after the results.", "values": {"plasma_frequency_eV": 5.93, "rms_fermi_velocity_1e5_m_per_s": 9.23, "resistivity_times_mean_free_path_1e-16_ohm_m2": 13.9, "lowest_plasma_frequency_eV": 4.81, "highest_plasma_frequency_eV": 6.48, "resistivity_times_mean_free_path_along_best_axis_1e-16_ohm_m2": 12.0, "resistivity_times_mean_free_path_along_worst_axis_1e-16_ohm_m2": 19.6}, "structure": {"cell": {"a": 13.975, "b": 4.375, "c": 6.693, "beta": 93.48}, "sites": [["In", "2a", 0, 0, 0], ["In", "4i", 0.099, 0, 0.4261], ["In", "4i", 0.2899, 0, 0.7836], ["Bi", "4i", 0.3751, 0, 0.2263]], "relaxed_in": "r²SCAN+rVV10", "starting_structure": "a calculated one from the Alexandria database"}, "ground_state": {"method": "r²SCAN+rVV10", "program": "dft", "energy_above_hull_meV_per_atom": 41, "magnetic_order": "none"}, "notes_on_the_results": {"notes": ["The plasma frequency is 6.48 eV along b, 6.36 at 30° from [10−1] and 4.81 at 9° from [101], with a root mean square of 5.93. On their own k-mesh, these sums have 0.46 states per eV and atom at the Fermi level.", "The resistivity times λ is 12.0 × 10⁻¹⁶ Ω m² along b, 12.4 at 29° from [10−1] and 19.6 at 10° from [101], with a harmonic mean of 13.9.", "The remaining notes are on the crystal's structure and ground state.", "The crystal's relaxation moved far from the starting structure."]}, "run_times": {"this_property": ["r²SCAN+rVV10 single point with band energies, 17 runs (7 atoms, 216 k-points): from 8 s (bands at 112 k-points) to 52 s (bands at 2,679 k-points) on 16 vCPUs (AMD EPYC), summing to 8.2 min.", "BoltzTraP2, band interpolation and Boltzmann transport, 4 runs (7 atoms, 5 bands): from 8 s (112 irreducible k-points) to 26 s (2,129 irreducible k-points) on 4 vCPUs (AMD EPYC), summing to 58 s.", "BoltzTraP2, band interpolation and Boltzmann transport, 2 runs (7 atoms, 5 bands): 1.7 min (6,132 irreducible k-points) and 8.2 min (13,391 irreducible k-points) on 32 vCPUs.", "Together these used 7.5 vCPU-hours."]}}